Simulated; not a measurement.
{"subject": "A step of wet etching: the Si–O bond of SiF₃–OSi(OH)₃, attacked in water by NH₂OH, by its O, with 3 further water molecules", "context": "The cluster is a free molecule that stands for one site of SiO₂, with no lattice to hold it. The etchant is met in hydroxylamine strippers. Clusters and etchants are crossed systematically, so this needn't be a workable etch, and one step's rate isn't a film's etch rate.", "cluster_smiles": "O[Si](O)(O)[O:2][Si:1](F)(F)F", "etchant_smiles": "[OH:3]N", "numbered_atoms": "1 is the centre, 2 leaves it, and 3 or an atom like it attacks. Protons on N, O, S and halogens are free to move, so the names are of the starting forms.", "total_charge": 0, "method": {"search": "A learned potential (OrbMol-v2), with a correction for the solvent that we fitted to DFT, searched at random for the complexes, intermediates and saddles, with protons passing directly or by way of the other molecules. It kept only paths on which the named etchant breaks the named bond, though a water may bind the centre too, and which leave the cluster's other bonds whole. So an attack by another of the molecules, on another bond or on a capping group may be faster. Most of that search ran on a quicker network that we taught to copy the potential, which then refined the lowest. All structures are closed shells, so no path by way of radicals, or of the solid's own electrons and holes, was searched.", "structures_and_vibrations": "B3LYP-D4 in PySCF, in a C-PCM continuum of water with SMD's radii (but at least 2 Å for metals), then converged the lowest candidates, followed each saddle downhill to both its ends by relaxations in short steps, and gave the vibrations, by differences of its forces. Its basis is def2-SVP on H to F, and def2-TZVP on heavier atoms without the main groups' f functions, with diffuse functions on N, chalcogens and halogens. Every structure, vibration and energy here is from DFT or beyond. ", "energies": "Final energies are single points by PySCF, in the def2-TZVPD basis with density fitting, in SMD's continuum of water at 25 °C, with SMD18's radii for Br and I and at least 2 Å for each metal. Elements past Kr have def2's scalar-relativistic core potentials, and there is no other relativity, no spin–orbit coupling and no counterpoise correction. The second continuum is C-PCM, with 1.2 times the van der Waals radii (1.32 Å for H, and at least 2.4 Å for metals) and no surface tensions. The values in a vacuum are on the same structures. There most ions with two or more negative charges don't bind their last electrons, which only the basis holds in. CCSD(T) is a composite estimate of its basis limit in a vacuum, with ωB97M-V's solvation energy added: Hartree–Fock in quadruple zeta, MP2's correlation extrapolated from triple and quadruple zeta (both by PySCF), and Psi4's DLPNO-CCSD(T) less its local MP2 in triple zeta, with its normal cut-offs, but for a tight one on pairs and looser ones on triples. The bases are jun-cc-pV(n+d)Z for H, B to F and Al to Cl, cc-pwCVnZ for the d block, and aug-cc-pwCVnZ less its highest diffuse shell for the heavier p block, with core potentials from Cu on. The d block's outer cores and the heavier p block's d shells are correlated, and other cores are frozen. On 14 small reactions of ours, the local approximation was 0.014 eV (0.6% of their mean size) from canonical CCSD(T) on average, and at most 0.04 eV (3%), and bound every complex a little too weakly. ωB97M-V was repeated in def2-QZVPPD, as a check of the basis. Psi4 repeated ωB97M-V as a second code, with PCMSolver's IEF-PCM on the same spheres, in the median of five tilings. It began from PySCF's orbitals in a small basis, and took from PySCF SMD's surface tensions and any core potentials' integrals.", "charges_and_bond_orders": "Charges, Wiberg's bond orders (both in intrinsic atomic orbitals) and frontier levels are ωB97M-V's in SMD. Atoms are numbered by their lines in that point's own structure, and angles are in degrees.", "free_energies": "A free energy adds to each method's energy the zero-point and thermal terms of a rigid rotor and harmonic oscillator, with Grimme's free-rotor entropy for soft modes, at 1 mol/L. Each state is the lowest arrangement that was found for it, with no symmetry number or entropy of conformers, so values are for one bond. Changes of conformer and of hydrogen bonds, the moves of protons away from an intermediate's centre or within the reactants' and products' complexes, and a metal's uptake of water are all taken to be fast.", "barriers_and_rates": "The barrier is the largest rise in free energy along the path, from the separate reactants, their complex, or any intermediate that is reached before that rise's top. B3LYP-D4, with estimated thermal terms, judges which minima off the path are so reached. But where such a minimum seemed deep enough to raise the barrier, and its way in lay within about 30 kJ/mol of that top, ωB97M-V at 25 °C settles it for all methods. Every method's barrier is along the path that is lowest by ωB97M-V, which needn't be its own lowest. Rates are Eyring's, with no tunnelling or recrossing. The continuum is that of pure water at 25 °C at every temperature, which is a rough stand-in for a hot or concentrated bath, and its own entropy is counted in the energy. Bringing molecules together costs a gas's entropy here, so a barrier from the separate reactants probably grows too fast with temperature, by roughly 15 kJ/mol in 100 K, and these rates give no reliable activation energy."}, "known_errors": "These calculations missed their check against measurements, in every method. On 31 measured rates of molecules in water, ωB97M-V's barriers are 13 kJ/mol (17%) off on average, which is over a hundredfold in rate. It orders 49 of 53 clearly different pairs of molecules' rates rightly, but its differences are about as far off as the measured ones are large. Against 19 etch rates of Si, Ge and their compounds, each taken as one site's barrier, it's 27 kJ/mol (30%) off, and orders only 16 of 21 clear pairs rightly, so it doesn't predict selectivities. Its 22 activation energies are 30 kJ/mol (51%) too low on average. No molecule tested an oxidation, fluoride's attack on Si, or any bond of Si or Ge but Si–O, and nothing tested HfO₂, ZrO₂, a low-k film or any III–V compound but AlN. For Si–O bonds, ωB97M-V's barriers are 13 kJ/mol (19%) too high on average for four methylsiloxanes with H₃O⁺ and OH⁻, but 30 (30%) too low against six etch rates of silica. In our own tests, three new searches in place of the one, with an earlier and less thorough way of following them up, moved 102 barriers by 4 kJ/mol (6%) on average, 13 of them by over 10, and by at most 26. Converging and vibrating the structures again in a triple-zeta basis on every atom moved 21 smaller cases' barriers by 1.2 kJ/mol (1.4%) on average, and by at most 4. The forces leave out the grid's response. Adding it, on a finer grid, moved 34 structures' free energies by 0.3 kJ/mol on average (0.4% of a typical barrier), and by at most 3.", "separate_reactants": {"about": "The zero of every level is the cluster alone at 1 mol/L, and the etchant together with its waters at 1 mol/L, each in the continuum.", "cluster": {"centre": "Si6", "centre's_charge": 2.16, "centre's_neighbours": [{"atoms": "Si6–O5", "group": "O(Si), which leaves", "length_ang": 1.58, "bond_order": 0.79, "charge": -1.03, "hydrogen_bonds_accepted": 0}, {"atoms": "Si6–F7", "group": "F", "length_ang": 1.584, "bond_order": 0.66, "charge": -0.57, "hydrogen_bonds_accepted": 0, "angle_from_the_leaving_atom": 112}, {"atoms": "Si6–F8", "group": "F", "length_ang": 1.582, "bond_order": 0.67, "charge": -0.57, "hydrogen_bonds_accepted": 0, "angle_from_the_leaving_atom": 111}, {"atoms": "Si6–F9", "group": "F", "length_ang": 1.584, "bond_order": 0.66, "charge": -0.57, "hydrogen_bonds_accepted": 0, "angle_from_the_leaving_atom": 112}], "highest_filled_eV": -11.769, "lowest_empty_eV": 0.443, "imaginary_modes_counted_as_real_per_cm": ["36i"]}, "etchant_with_its_waters": {"molecules": "H₃NO + 3 H₂O", "highest_filled_eV": -10.059}}, "mechanism": "associative: the centre takes a new group, and the bond breaks afterwards", "lowest_path_found": [{"point": "the reactants' complex", "molecules": "Si₂H₃O₄F₃ + H₃NO + 3 H₂O", "free_energy_at_25_C_kJ_per_mol": {"ωB97M-V": 11.8, "PBE0-D3(BJ)": 7.9, "r²SCAN-D4": 1.8, "LC-ωPBE-D3(BJ)": 12.9, "ωB97M-V in C-PCM": 16.3}, "energy_without_thermal_terms_by_ωB97M-V_kJ_per_mol": -55.4, "centre": "Si6", "centre's_charge": 2.13, "centre's_neighbours": [{"atoms": "Si6–O5", "group": "O(Si), which leaves", "length_ang": 1.571, "bond_order": 0.8, "charge": -1.02, "hydrogen_bonds_accepted": 0}, {"atoms": "Si6–F7", "group": "F", "length_ang": 1.591, "bond_order": 0.65, "charge": -0.57, "hydrogen_bonds_accepted": 0, "angle_from_the_leaving_atom": 110}, {"atoms": "Si6–F8", "group": "F", "length_ang": 1.585, "bond_order": 0.66, "charge": -0.57, "hydrogen_bonds_accepted": 0, "angle_from_the_leaving_atom": 113}, {"atoms": "Si6–F9", "group": "F", "length_ang": 1.584, "bond_order": 0.66, "charge": -0.56, "hydrogen_bonds_accepted": 0, "angle_from_the_leaving_atom": 115}]}, {"point": "saddle 1", "what": "Between the two ends of its descents, Si6–O10 forms and H18 moves from O10 to O12.", "unstable_mode_per_cm": "156i", "that_mode_mostly_changes": ["Si6–O10"], "free_energy_at_25_C_kJ_per_mol": {"ωB97M-V": 18.3, "PBE0-D3(BJ)": 19.0, "r²SCAN-D4": 10.1, "LC-ωPBE-D3(BJ)": 21.0, "ωB97M-V in C-PCM": 25.8}, "energy_without_thermal_terms_by_ωB97M-V_kJ_per_mol": -53.6, "centre": "Si6", "centre's_charge": 2.07, "centre's_neighbours": [{"atoms": "Si6–O5", "group": "O(Si), which leaves", "length_ang": 1.595, "bond_order": 0.76, "charge": -1.02, "hydrogen_bonds_accepted": 0}, {"atoms": "Si6–F7", "group": "F", "length_ang": 1.601, "bond_order": 0.63, "charge": -0.57, "hydrogen_bonds_accepted": 0, "angle_from_the_leaving_atom": 119}, {"atoms": "Si6–F8", "group": "F", "length_ang": 1.626, "bond_order": 0.6, "charge": -0.6, "hydrogen_bonds_accepted": 0, "angle_from_the_leaving_atom": 101}, {"atoms": "Si6–F9", "group": "F", "length_ang": 1.602, "bond_order": 0.63, "charge": -0.57, "hydrogen_bonds_accepted": 0, "angle_from_the_leaving_atom": 117}, {"atoms": "Si6–O10", "group": "OH(N)", "length_ang": 2.211, "bond_order": 0.24, "charge": -0.49, "hydrogen_bonds_accepted": 0, "angle_from_the_leaving_atom": 88}], "other_changing_bonds": [{"atoms": "O10–H18", "length_ang": 1.029, "bond_order": 0.65}, {"atoms": "O12–H18", "length_ang": 1.537, "bond_order": 0.19}]}, {"point": "intermediate 1", "what": "an adduct", "molecules": "Si₂H₆NO₅F₃ + 3 H₂O", "free_energy_at_25_C_kJ_per_mol": {"ωB97M-V": -23.0, "PBE0-D3(BJ)": -22.7, "r²SCAN-D4": -29.6, "LC-ωPBE-D3(BJ)": -24.5, "ωB97M-V in C-PCM": -15.5}, "energy_without_thermal_terms_by_ωB97M-V_kJ_per_mol": -100.4, "centre": "Si6", "centre's_charge": 2.01, "centre's_neighbours": [{"atoms": "Si6–O5", "group": "O(Si), which leaves", "length_ang": 1.641, "bond_order": 0.69, "charge": -1.02, "hydrogen_bonds_accepted": 0}, {"atoms": "Si6–F7", "group": "F", "length_ang": 1.693, "bond_order": 0.5, "charge": -0.61, "hydrogen_bonds_accepted": 1, "angle_from_the_leaving_atom": 93}, {"atoms": "Si6–F8", "group": "F", "length_ang": 1.695, "bond_order": 0.51, "charge": -0.63, "hydrogen_bonds_accepted": 0, "angle_from_the_leaving_atom": 94}, {"atoms": "Si6–F9", "group": "F", "length_ang": 1.63, "bond_order": 0.61, "charge": -0.59, "hydrogen_bonds_accepted": 0, "angle_from_the_leaving_atom": 118}, {"atoms": "Si6–O10", "group": "O(N)", "length_ang": 1.722, "bond_order": 0.61, "charge": -0.61, "hydrogen_bonds_accepted": 0, "angle_from_the_leaving_atom": 121}]}, {"point": "saddle 2", "what": "Between the two ends of its descents, Si6–O14 forms.", "unstable_mode_per_cm": "67i", "that_mode_mostly_changes": ["Si6–O14"], "free_energy_at_25_C_kJ_per_mol": {"ωB97M-V": -0.3, "PBE0-D3(BJ)": 5.7, "r²SCAN-D4": -3.1, "LC-ωPBE-D3(BJ)": 1.0, "ωB97M-V in C-PCM": 4.2}, "energy_without_thermal_terms_by_ωB97M-V_kJ_per_mol": -78.9, "centre": "Si6", "centre's_charge": 2.0, "centre's_neighbours": [{"atoms": "Si6–O5", "group": "O(Si), which leaves", "length_ang": 1.673, "bond_order": 0.64, "charge": -1.03, "hydrogen_bonds_accepted": 0}, {"atoms": "Si6–F7", "group": "F", "length_ang": 1.673, "bond_order": 0.55, "charge": -0.62, "hydrogen_bonds_accepted": 0, "angle_from_the_leaving_atom": 92}, {"atoms": "Si6–F8", "group": "F", "length_ang": 1.648, "bond_order": 0.57, "charge": -0.61, "hydrogen_bonds_accepted": 0, "angle_from_the_leaving_atom": 151}, {"atoms": "Si6–F9", "group": "F", "length_ang": 1.635, "bond_order": 0.58, "charge": -0.61, "hydrogen_bonds_accepted": 0, "angle_from_the_leaving_atom": 105}, {"atoms": "Si6–O10", "group": "O(N)", "length_ang": 1.788, "bond_order": 0.52, "charge": -0.62, "hydrogen_bonds_accepted": 0, "angle_from_the_leaving_atom": 90}, {"atoms": "Si6–O14", "group": "OH₂", "length_ang": 2.836, "bond_order": 0.07, "charge": -0.75, "hydrogen_bonds_accepted": 1, "angle_from_the_leaving_atom": 76}]}, {"point": "intermediate 2", "what": "an adduct", "molecules": "Si₂H₈NO₆F₃ + 2 H₂O", "free_energy_at_25_C_kJ_per_mol": {"ωB97M-V": -18.5, "PBE0-D3(BJ)": -11.4, "r²SCAN-D4": -19.3, "LC-ωPBE-D3(BJ)": -20.3, "ωB97M-V in C-PCM": -7.2}, "energy_without_thermal_terms_by_ωB97M-V_kJ_per_mol": -102.6, "centre": "Si6", "centre's_charge": 1.94, "centre's_neighbours": [{"atoms": "Si6–O5", "group": "O(Si), which leaves", "length_ang": 1.719, "bond_order": 0.57, "charge": -1.04, "hydrogen_bonds_accepted": 0}, {"atoms": "Si6–F7", "group": "F", "length_ang": 1.677, "bond_order": 0.54, "charge": -0.64, "hydrogen_bonds_accepted": 0, "angle_from_the_leaving_atom": 94}, {"atoms": "Si6–F8", "group": "F", "length_ang": 1.68, "bond_order": 0.52, "charge": -0.64, "hydrogen_bonds_accepted": 0, "angle_from_the_leaving_atom": 171}, {"atoms": "Si6–F9", "group": "F", "length_ang": 1.702, "bond_order": 0.5, "charge": -0.62, "hydrogen_bonds_accepted": 1, "angle_from_the_leaving_atom": 93}, {"atoms": "Si6–O10", "group": "O(N)", "length_ang": 1.811, "bond_order": 0.5, "charge": -0.63, "hydrogen_bonds_accepted": 0, "angle_from_the_leaving_atom": 91}, {"atoms": "Si6–O14", "group": "OH₂", "length_ang": 1.943, "bond_order": 0.36, "charge": -0.69, "hydrogen_bonds_accepted": 0, "angle_from_the_leaving_atom": 87}]}, {"point": "saddle 3", "what": "Between the two ends of its descents, Si6–O5 breaks, H18 moves from O13 to O5 and H22 moves from O14 to O13.", "unstable_mode_per_cm": "432i", "that_mode_mostly_changes": ["O13–H18", "O5–H18"], "free_energy_at_25_C_kJ_per_mol": {"ωB97M-V": 19.4, "PBE0-D3(BJ)": 25.3, "r²SCAN-D4": 10.7, "LC-ωPBE-D3(BJ)": 17.7, "ωB97M-V in C-PCM": 28.1}, "energy_without_thermal_terms_by_ωB97M-V_kJ_per_mol": -54.2, "centre": "Si6", "centre's_charge": 1.93, "centre's_neighbours": [{"atoms": "Si6–O5", "group": "OH(Si), which leaves", "length_ang": 1.901, "bond_order": 0.39, "charge": -0.9, "hydrogen_bonds_accepted": 0}, {"atoms": "Si6–F7", "group": "F", "length_ang": 1.704, "bond_order": 0.5, "charge": -0.64, "hydrogen_bonds_accepted": 0, "angle_from_the_leaving_atom": 87}, {"atoms": "Si6–F8", "group": "F", "length_ang": 1.705, "bond_order": 0.48, "charge": -0.62, "hydrogen_bonds_accepted": 1, "angle_from_the_leaving_atom": 89}, {"atoms": "Si6–F9", "group": "F", "length_ang": 1.683, "bond_order": 0.53, "charge": -0.64, "hydrogen_bonds_accepted": 0, "angle_from_the_leaving_atom": 178}, {"atoms": "Si6–O10", "group": "O(N)", "length_ang": 1.83, "bond_order": 0.49, "charge": -0.61, "hydrogen_bonds_accepted": 0, "angle_from_the_leaving_atom": 87}, {"atoms": "Si6–O14", "group": "OH", "length_ang": 1.727, "bond_order": 0.61, "charge": -0.92, "hydrogen_bonds_accepted": 1, "angle_from_the_leaving_atom": 87}], "other_changing_bonds": [{"atoms": "O5–H18", "length_ang": 1.158, "bond_order": 0.46}, {"atoms": "O13–H18", "length_ang": 1.266, "bond_order": 0.36}, {"atoms": "O14–H22", "length_ang": 1.845, "bond_order": 0.08}]}, {"point": "the products' complex", "molecules": "SiH₄NO₂F₃ + SiH₄O₄ + 2 H₂O", "free_energy_at_25_C_kJ_per_mol": {"ωB97M-V": -13.6, "PBE0-D3(BJ)": -10.9, "r²SCAN-D4": -18.7, "LC-ωPBE-D3(BJ)": -14.3, "ωB97M-V in C-PCM": -2.4}, "energy_without_thermal_terms_by_ωB97M-V_kJ_per_mol": -90.5, "centre": "Si6", "centre's_charge": 2.0, "centre's_neighbours": [{"atoms": "Si6–O5", "group": "OH(Si), which leaves", "length_ang": 4.863, "bond_order": 0, "charge": -0.94, "hydrogen_bonds_accepted": 0}, {"atoms": "Si6–F7", "group": "F", "length_ang": 1.684, "bond_order": 0.53, "charge": -0.64, "hydrogen_bonds_accepted": 0}, {"atoms": "Si6–F8", "group": "F", "length_ang": 1.628, "bond_order": 0.61, "charge": -0.59, "hydrogen_bonds_accepted": 0}, {"atoms": "Si6–F9", "group": "F", "length_ang": 1.696, "bond_order": 0.49, "charge": -0.61, "hydrogen_bonds_accepted": 1}, {"atoms": "Si6–O10", "group": "O(N)", "length_ang": 1.715, "bond_order": 0.61, "charge": -0.61, "hydrogen_bonds_accepted": 0}, {"atoms": "Si6–O13", "group": "OH", "length_ang": 1.665, "bond_order": 0.7, "charge": -0.89, "hydrogen_bonds_accepted": 1}]}], "barrier": {"at_25_C_kJ_per_mol": {"ωB97M-V": 42.5, "PBE0-D3(BJ)": 48.0, "r²SCAN-D4": 40.3, "LC-ωPBE-D3(BJ)": 42.2, "ωB97M-V in C-PCM": 43.5}, "range_over_the_methods_kJ_per_mol": 7.7, "that_range_as_percent_of_ωB97M-V's_barrier": 18, "by_ωB97M-V_it_runs": "from intermediate 1 to saddle 3", "its_parts_by_ωB97M-V_kJ_per_mol": {"energy_in_a_vacuum": 77.3, "the_continuum": -31.1, "zero_point_energy": -8.2, "thermal_enthalpy": -3.3, "minus_T_times_entropy": 7.8}, "the_same_rise_by_the_structures'_B3LYP-D4_kJ_per_mol": 51.1, "the_same_rise_in_repeats_kJ_per_mol": {"ωB97M-V/def2-QZVPPD": 45.5, "ωB97M-V by Psi4": 42.0}}, "rates": [{"celsius": 25, "barrier_by_ωB97M-V_kJ_per_mol": 42.5, "log10_of_the_rate_per_second_with_1_mol_per_L_of_etchant": {"ωB97M-V": 5.3, "PBE0-D3(BJ)": 4.4, "r²SCAN-D4": 5.7, "LC-ωPBE-D3(BJ)": 5.4, "ωB97M-V in C-PCM": 5.2}, "log10_of_the_dilute_rate_constant_from_the_separate_reactants_by_ωB97M-V_L_per_mol_s": 9.4}, {"celsius": 80, "barrier_by_ωB97M-V_kJ_per_mol": 43.4, "log10_of_the_rate_per_second_with_1_mol_per_L_of_etchant": {"ωB97M-V": 6.4, "PBE0-D3(BJ)": 5.6, "r²SCAN-D4": 6.8, "LC-ωPBE-D3(BJ)": 6.5, "ωB97M-V in C-PCM": 6.3}}], "another_path": {"mechanism": "associative: the centre takes a new group, and the bond breaks afterwards", "points": ["the reactants' complex", "saddle 1", "intermediate 1", "saddle 2", "intermediate 2", {"point": "saddle 4", "what": "Between the two ends of its descents, H25 moves from O14 to O12.", "unstable_mode_per_cm": "74i", "that_mode_mostly_changes": ["O14–H25"], "free_energy_at_25_C_kJ_per_mol": {"ωB97M-V": 28.8, "PBE0-D3(BJ)": 36.2, "r²SCAN-D4": 21.6, "LC-ωPBE-D3(BJ)": 25.8, "ωB97M-V in C-PCM": 51.4}, "energy_without_thermal_terms_by_ωB97M-V_kJ_per_mol": -51.3, "centre": "Si6", "centre's_charge": 1.91, "centre's_neighbours": [{"atoms": "Si6–O5", "group": "O(Si), which leaves", "length_ang": 1.761, "bond_order": 0.52, "charge": -1.04, "hydrogen_bonds_accepted": 0}, {"atoms": "Si6–F7", "group": "F", "length_ang": 1.758, "bond_order": 0.44, "charge": -0.61, "hydrogen_bonds_accepted": 1, "angle_from_the_leaving_atom": 89}, {"atoms": "Si6–F8", "group": "F", "length_ang": 1.731, "bond_order": 0.47, "charge": -0.63, "hydrogen_bonds_accepted": 1, "angle_from_the_leaving_atom": 92}, {"atoms": "Si6–F9", "group": "F", "length_ang": 1.702, "bond_order": 0.51, "charge": -0.65, "hydrogen_bonds_accepted": 0, "angle_from_the_leaving_atom": 175}, {"atoms": "Si6–O10", "group": "O(N)", "length_ang": 1.854, "bond_order": 0.46, "charge": -0.62, "hydrogen_bonds_accepted": 0, "angle_from_the_leaving_atom": 88}, {"atoms": "Si6–O14", "group": "OH", "length_ang": 1.725, "bond_order": 0.62, "charge": -0.95, "hydrogen_bonds_accepted": 0, "angle_from_the_leaving_atom": 92}], "other_changing_bonds": [{"atoms": "O14–H25", "length_ang": 2.72, "bond_order": 0}]}, {"point": "intermediate 3", "what": "an adduct", "molecules": "Si₂H₇NO₆F₃⁻ + H₃O⁺ + H₂O", "free_energy_at_25_C_kJ_per_mol": {"ωB97M-V": 16.7, "PBE0-D3(BJ)": 20.1, "r²SCAN-D4": 5.5, "LC-ωPBE-D3(BJ)": 12.4, "ωB97M-V in C-PCM": 31.5}, "energy_without_thermal_terms_by_ωB97M-V_kJ_per_mol": -66.6, "centre": "Si6", "centre's_charge": 1.92, "centre's_neighbours": [{"atoms": "Si6–O5", "group": "O(Si), which leaves", "length_ang": 1.81, "bond_order": 0.48, "charge": -0.99, "hydrogen_bonds_accepted": 1}, {"atoms": "Si6–F7", "group": "F", "length_ang": 1.69, "bond_order": 0.52, "charge": -0.65, "hydrogen_bonds_accepted": 0, "angle_from_the_leaving_atom": 89}, {"atoms": "Si6–F8", "group": "F", "length_ang": 1.703, "bond_order": 0.51, "charge": -0.65, "hydrogen_bonds_accepted": 0, "angle_from_the_leaving_atom": 179}, {"atoms": "Si6–F9", "group": "F", "length_ang": 1.715, "bond_order": 0.49, "charge": -0.62, "hydrogen_bonds_accepted": 1, "angle_from_the_leaving_atom": 91}, {"atoms": "Si6–O10", "group": "O(N)", "length_ang": 1.847, "bond_order": 0.47, "charge": -0.63, "hydrogen_bonds_accepted": 0, "angle_from_the_leaving_atom": 89}, {"atoms": "Si6–O14", "group": "OH", "length_ang": 1.766, "bond_order": 0.55, "charge": -0.87, "hydrogen_bonds_accepted": 1, "angle_from_the_leaving_atom": 89}]}, {"point": "saddle 5", "what": "Between the two ends of its descents, H22 moves from O12 to O5.", "unstable_mode_per_cm": "534i", "that_mode_mostly_changes": ["O12–H22", "O5–H22"], "free_energy_at_25_C_kJ_per_mol": {"ωB97M-V": 9.3, "PBE0-D3(BJ)": 12.6, "r²SCAN-D4": -1.5, "LC-ωPBE-D3(BJ)": 4.8, "ωB97M-V in C-PCM": 18.6}, "energy_without_thermal_terms_by_ωB97M-V_kJ_per_mol": -65.7, "note": "By ωB97M-V, with the thermal terms, it lies under a neighbouring minimum, and so is no barrier from that side.", "centre": "Si6", "centre's_charge": 1.93, "centre's_neighbours": [{"atoms": "Si6–O5", "group": "OH(Si), which leaves", "length_ang": 1.873, "bond_order": 0.41, "charge": -0.92, "hydrogen_bonds_accepted": 0}, {"atoms": "Si6–F7", "group": "F", "length_ang": 1.683, "bond_order": 0.53, "charge": -0.64, "hydrogen_bonds_accepted": 0, "angle_from_the_leaving_atom": 88}, {"atoms": "Si6–F8", "group": "F", "length_ang": 1.691, "bond_order": 0.52, "charge": -0.64, "hydrogen_bonds_accepted": 0, "angle_from_the_leaving_atom": 179}, {"atoms": "Si6–F9", "group": "F", "length_ang": 1.706, "bond_order": 0.49, "charge": -0.61, "hydrogen_bonds_accepted": 1, "angle_from_the_leaving_atom": 89}, {"atoms": "Si6–O10", "group": "O(N)", "length_ang": 1.834, "bond_order": 0.47, "charge": -0.63, "hydrogen_bonds_accepted": 0, "angle_from_the_leaving_atom": 88}, {"atoms": "Si6–O14", "group": "OH", "length_ang": 1.75, "bond_order": 0.56, "charge": -0.88, "hydrogen_bonds_accepted": 1, "angle_from_the_leaving_atom": 88}], "other_changing_bonds": [{"atoms": "O5–H22", "length_ang": 1.198, "bond_order": 0.42}, {"atoms": "O12–H22", "length_ang": 1.219, "bond_order": 0.41}]}, {"point": "intermediate 4", "what": "an adduct", "molecules": "Si₂H₈NO₆F₃ + 2 H₂O", "free_energy_at_25_C_kJ_per_mol": {"ωB97M-V": 5.8, "PBE0-D3(BJ)": 15.1, "r²SCAN-D4": 4.1, "LC-ωPBE-D3(BJ)": 6.6, "ωB97M-V in C-PCM": 17.5}, "energy_without_thermal_terms_by_ωB97M-V_kJ_per_mol": -76.2, "centre": "Si6", "centre's_charge": 1.94, "centre's_neighbours": [{"atoms": "Si6–O5", "group": "OH(Si), which leaves", "length_ang": 2.042, "bond_order": 0.3, "charge": -0.85, "hydrogen_bonds_accepted": 0}, {"atoms": "Si6–F7", "group": "F", "length_ang": 1.672, "bond_order": 0.54, "charge": -0.63, "hydrogen_bonds_accepted": 0, "angle_from_the_leaving_atom": 177}, {"atoms": "Si6–F8", "group": "F", "length_ang": 1.684, "bond_order": 0.51, "charge": -0.63, "hydrogen_bonds_accepted": 0, "angle_from_the_leaving_atom": 86}, {"atoms": "Si6–F9", "group": "F", "length_ang": 1.672, "bond_order": 0.53, "charge": -0.63, "hydrogen_bonds_accepted": 0, "angle_from_the_leaving_atom": 86}, {"atoms": "Si6–O10", "group": "O(N)", "length_ang": 1.806, "bond_order": 0.51, "charge": -0.62, "hydrogen_bonds_accepted": 0, "angle_from_the_leaving_atom": 84}, {"atoms": "Si6–O13", "group": "OH", "length_ang": 1.725, "bond_order": 0.6, "charge": -0.89, "hydrogen_bonds_accepted": 1, "angle_from_the_leaving_atom": 87}]}, {"point": "saddle 6", "what": "Between the two ends of its descents, Si6–O5 breaks.", "unstable_mode_per_cm": "33i", "that_mode_mostly_changes": ["O5–Si6"], "free_energy_at_25_C_kJ_per_mol": {"ωB97M-V": 11.8, "PBE0-D3(BJ)": 18.3, "r²SCAN-D4": 9.3, "LC-ωPBE-D3(BJ)": 13.3, "ωB97M-V in C-PCM": 21.4}, "energy_without_thermal_terms_by_ωB97M-V_kJ_per_mol": -69.5, "centre": "Si6", "centre's_charge": 1.98, "centre's_neighbours": [{"atoms": "Si6–O5", "group": "OH(Si), which leaves", "length_ang": 2.575, "bond_order": 0.11, "charge": -0.89, "hydrogen_bonds_accepted": 0}, {"atoms": "Si6–F7", "group": "F", "length_ang": 1.658, "bond_order": 0.55, "charge": -0.62, "hydrogen_bonds_accepted": 0, "angle_from_the_leaving_atom": 78}, {"atoms": "Si6–F8", "group": "F", "length_ang": 1.667, "bond_order": 0.56, "charge": -0.62, "hydrogen_bonds_accepted": 0, "angle_from_the_leaving_atom": 82}, {"atoms": "Si6–F9", "group": "F", "length_ang": 1.641, "bond_order": 0.57, "charge": -0.61, "hydrogen_bonds_accepted": 0, "angle_from_the_leaving_atom": 176}, {"atoms": "Si6–O10", "group": "O(N)", "length_ang": 1.767, "bond_order": 0.55, "charge": -0.62, "hydrogen_bonds_accepted": 0, "angle_from_the_leaving_atom": 79}, {"atoms": "Si6–O13", "group": "OH", "length_ang": 1.712, "bond_order": 0.61, "charge": -0.89, "hydrogen_bonds_accepted": 1, "angle_from_the_leaving_atom": 84}]}, "the products' complex"], "barrier_at_25_C_kJ_per_mol": {"ωB97M-V": 51.9, "PBE0-D3(BJ)": 58.9, "r²SCAN-D4": 51.3, "LC-ωPBE-D3(BJ)": 50.2, "ωB97M-V in C-PCM": 66.8}}, "net_reaction": {"about": "That bond's reaction with the neutral reagent, between separate molecules in the continuum with no explicit water, each at 1 mol/L but for water, which is pure. Against eight measured equilibria, ωB97M-V's net reactions are 28 kJ/mol (109%) too favourable for the four in which HF replaces a borate's OH, and 6 (47%) off on average for the rest.", "smiles": "NO + O[Si](O)(O)O[Si](F)(F)F >> NO[Si](F)(F)F + O[Si](O)(O)O", "free_energy_at_25_C_kJ_per_mol": {"ωB97M-V": 17.3, "PBE0-D3(BJ)": 19.8, "r²SCAN-D4": 16.4, "LC-ωPBE-D3(BJ)": 21.9, "CCSD(T)": 18.3, "ωB97M-V in C-PCM": 21.2}, "energy_without_thermal_terms_by_ωB97M-V_kJ_per_mol": 22.1}, "other_saddles_or_held_points": {"about": "These are the structures' own B3LYP-D4 energies, with no thermal terms, above the reactants' complex. None is on the paths above.", "list": [{"between": ["the reactants' complex", "an adduct"], "is_a_saddle": true, "energy_kJ_per_mol": 8.3, "changing_bonds_ang": ["Si–O 2.22"]}, {"between": ["intermediate 3", "an adduct"], "is_a_saddle": true, "energy_kJ_per_mol": 13.9, "changing_bonds_ang": ["Si–O 2.06", "O–H 1.21", "O–H 1.21"]}, {"between": ["intermediate 1", "an adduct"], "is_a_saddle": true, "energy_kJ_per_mol": 14.3, "changing_bonds_ang": ["O–H 1.22", "O–H 1.21"]}, {"between": ["intermediate 2", "an adduct"], "is_a_saddle": true, "energy_kJ_per_mol": 23.3, "changing_bonds_ang": ["Si–O 2.10", "O–H 1.26", "O–H 1.49", "O–H 1.05", "O–H 1.16"]}]}, "starts_in_the_search": 10637, "series": ["Si–OSi(OH)₃, with OH or F on the centre, in which what changes is the number of F groups on the centre", "SiF–OSi(OH)₃, with F or OSi(OH)₃ on the centre, in which what changes is the number of OSi(OH)₃ groups on the centre", "SiF₃ bound to another Si through O, in which what changes is the group that leaves", "SiF₃ bound to a glass's dopant through O, in which what changes is the group that leaves", "MF₃–OM(OH)₃, in which what changes is the element M", "MF₃–OSi(OH)₃, in which what changes is the element M", "SiF₃–OSi(OH)₃ with each etchant"], "structures_ang": {"the separate cluster": ["O -0.281 1.280 1.276", "Si -0.908 -0.029 0.536", "O -2.305 0.234 -0.246", "O -1.263 -1.268 1.523", "O 0.275 -0.456 -0.522", "Si 1.671 -0.263 -1.237", "F 1.926 1.240 -1.670", "F 1.758 -1.148 -2.545", "F 2.882 -0.685 -0.307", "H -0.795 1.749 1.951", "H -2.367 0.950 -0.896", "H -0.592 -1.604 2.136"], "the reactants' complex": ["O 0.843 0.540 1.602", "Si 0.473 -1.033 1.494", "O 0.512 -1.657 3.001", "O 1.472 -1.887 0.548", "O -1.059 -1.132 0.890", "Si -2.365 -1.276 0.028", "F -2.917 -2.766 0.117", "F -3.554 -0.366 0.549", "F -2.169 -1.006 -1.521", "O -1.579 1.659 -0.417", "N -1.108 2.125 0.845", "O 0.623 1.073 -1.899", "O 1.078 -1.619 -2.064", "O 2.654 1.593 -0.186", "H 0.100 1.220 1.346", "H 0.489 -2.620 3.108", "H 1.351 -1.824 -0.443", "H -0.763 1.447 -0.942", "H -0.958 3.137 0.763", "H -1.904 2.009 1.480", "H 1.424 1.320 -1.364", "H 0.667 1.609 -2.706", "H 0.276 -2.085 -2.347", "H 0.853 -0.657 -2.117", "H 3.420 1.013 -0.315", "H 2.140 1.183 0.548"], "saddle 1": ["O 1.574 -1.804 -0.046", "Si 0.720 -1.193 1.188", "O 1.149 0.329 1.591", "O 0.999 -2.219 2.428", "O -0.871 -1.175 0.798", "Si -2.326 -0.757 0.293", "F -2.562 -0.486 -1.268", "F -3.102 -2.185 0.356", "F -3.268 0.023 1.328", "O -1.558 1.302 0.051", "N -0.977 1.891 1.224", "O 0.268 1.335 -1.752", "O 2.581 1.756 -0.318", "O 0.523 -1.336 -2.506", "H 1.236 -1.660 -0.965", "H 0.393 1.014 1.542", "H 0.824 -1.910 3.330", "H -0.821 1.321 -0.667", "H -0.900 2.894 1.022", "H -1.708 1.810 1.939", "H 1.135 1.514 -1.312", "H 0.343 0.416 -2.095", "H 3.345 1.267 -0.658", "H 2.238 1.212 0.426", "H -0.311 -1.812 -2.654", "H 1.076 -1.546 -3.275"], "intermediate 1": ["O 1.609 -1.403 -1.540", "Si 0.023 -1.200 -1.817", "O -0.152 0.303 -2.478", "O -0.517 -2.382 -2.807", "O -0.851 -1.331 -0.459", "Si -1.857 -0.556 0.580", "F -1.317 -1.464 1.903", "F -2.465 0.495 -0.604", "F -3.352 -1.171 0.786", "O -1.301 0.789 1.500", "N -1.288 2.088 0.984", "O 0.905 2.156 -0.558", "O 1.320 -1.030 2.667", "O 2.459 0.142 0.502", "H 2.017 -0.858 -0.816", "H -1.059 0.639 -2.565", "H -0.109 -2.493 -3.679", "H 3.406 0.262 0.666", "H -1.250 2.730 1.786", "H -0.417 2.214 0.365", "H 1.528 1.527 -0.119", "H 0.605 1.667 -1.353", "H -2.139 2.280 0.434", "H 0.392 -1.237 2.435", "H 1.727 -1.887 2.863", "H 2.085 -0.278 1.323"], "saddle 2": ["O 0.005 -2.091 -1.391", "Si -1.059 -0.831 -1.516", "O -1.636 -0.744 -3.046", "O -2.369 -1.028 -0.571", "O -0.170 0.435 -1.042", "Si -0.339 2.033 -0.577", "F -1.899 2.110 -1.176", "F -0.751 3.167 0.544", "F 0.363 2.889 -1.780", "O 1.134 1.901 0.427", "N 2.150 1.039 0.021", "O 1.649 -1.605 0.733", "O 0.201 -0.671 2.874", "O -1.721 0.595 1.439", "H -0.292 -2.980 -1.637", "H -1.012 -0.824 -3.783", "H -2.314 -0.492 0.265", "H -0.131 -1.401 3.417", "H 1.943 0.034 0.267", "H 2.333 1.102 -0.993", "H 1.118 -1.960 -0.019", "H 0.725 -1.098 2.156", "H 3.008 1.323 0.512", "H -1.062 0.156 2.037", "H 2.418 -2.186 0.828", "H -2.293 1.127 2.011"], "intermediate 2": ["O -2.419 -0.270 0.986", "Si -1.626 -1.593 0.448", "O -2.712 -2.287 -0.570", "O -1.280 -2.645 1.666", "O -0.253 -1.169 -0.288", "Si 1.456 -1.271 -0.136", "F 1.645 -2.267 -1.473", "F 3.108 -1.144 0.138", "F 1.369 -2.598 0.927", "O 1.657 0.235 -1.121", "N 0.594 0.641 -1.921", "O -0.555 1.713 1.345", "O -0.069 3.191 -0.908", "O 1.289 -0.153 1.444", "H -1.850 0.514 1.169", "H -2.548 -3.201 -0.847", "H -0.329 -2.863 1.711", "H 0.639 3.849 -0.818", "H 0.368 1.640 -1.713", "H 0.832 0.531 -2.917", "H -0.420 2.316 0.571", "H -0.611 2.283 2.127", "H -0.235 0.060 -1.690", "H -0.817 3.673 -1.297", "H 0.632 0.610 1.408", "H 2.135 0.204 1.759"], "saddle 3": ["O -2.531 0.176 0.303", "Si -1.190 -0.632 0.787", "O -1.012 -0.530 2.413", "O -1.204 -2.217 0.430", "O 0.074 0.114 0.045", "Si 0.768 -0.121 -1.709", "F 0.637 1.567 -1.903", "F 0.657 -1.808 -1.494", "F 1.341 -0.304 -3.281", "O -0.967 -0.298 -2.263", "N -1.780 0.825 -2.329", "O 1.686 -0.480 3.383", "O 1.839 1.184 1.295", "O 2.342 -0.033 -1.005", "H -3.412 -0.152 0.540", "H -1.395 0.230 2.878", "H -0.637 -2.443 -0.335", "H 0.838 0.678 0.708", "H -1.207 1.683 -2.404", "H -2.396 0.752 -3.150", "H 1.738 -0.091 4.270", "H 2.469 0.839 0.616", "H -2.358 0.872 -1.464", "H 1.947 0.621 2.113", "H 0.729 -0.613 3.216", "H 3.024 0.181 -1.657"], "the products' complex": ["O 1.046 0.637 3.692", "Si 0.490 0.163 2.226", "O 0.617 1.480 1.256", "O -1.066 -0.316 2.357", "O 1.478 -1.029 1.721", "Si -1.949 0.889 -1.148", "F -1.172 1.298 -2.585", "F -3.383 0.839 -1.918", "F -2.698 0.345 0.274", "O -1.003 -0.533 -0.991", "N 0.094 -0.798 -1.814", "O 0.907 -2.907 -0.206", "O -1.472 2.279 -0.365", "O 1.955 1.105 -1.155", "H 1.336 -0.041 4.320", "H -0.185 1.868 0.836", "H -1.691 -0.159 1.621", "H 1.678 -3.471 -0.378", "H 0.480 -1.701 -1.457", "H 0.834 -0.047 -1.698", "H 1.211 -1.678 1.029", "H 0.191 -3.518 0.030", "H -1.010 2.922 -0.925", "H -0.187 -0.885 -2.800", "H 1.909 1.934 -1.655", "H 1.591 1.322 -0.266"], "saddle 4": ["O 0.197 -0.484 2.532", "Si -1.026 -0.776 1.449", "O -1.336 -2.383 1.333", "O -2.321 -0.020 2.114", "O -0.573 -0.168 0.043", "Si 0.136 -0.765 -1.455", "F 0.705 0.865 -1.784", "F -0.591 -2.324 -1.258", "F 0.715 -1.256 -2.978", "O -1.423 -0.271 -2.329", "N -1.949 0.943 -1.924", "O 2.382 0.686 1.850", "O 1.622 2.326 0.179", "O 1.594 -1.212 -0.650", "H 0.062 -0.652 3.478", "H -1.116 -2.718 0.438", "H -3.201 -0.222 1.762", "H 1.279 1.799 -0.591", "H -1.445 1.735 -2.353", "H -2.941 0.994 -2.194", "H 1.534 0.209 2.157", "H 2.080 1.424 1.107", "H -1.864 1.026 -0.893", "H 2.347 2.872 -0.166", "H 2.917 0.017 1.384", "H 2.215 -1.644 -1.251"], "intermediate 3": ["O 1.870 1.860 0.295", "Si 0.848 1.589 -0.967", "O 1.643 1.265 -2.361", "O -0.003 2.978 -1.144", "O -0.121 0.358 -0.542", "Si 0.131 -1.433 -0.620", "F -1.431 -1.605 -1.242", "F 0.382 -3.116 -0.678", "F 0.781 -1.296 -2.201", "O 1.883 -1.190 -0.087", "N 2.092 -0.761 1.219", "O -2.547 0.974 -0.116", "O -2.670 -0.495 1.853", "O -0.404 -1.554 1.058", "H 2.582 2.511 0.205", "H 1.587 0.318 -2.600", "H -0.525 3.100 -1.952", "H -3.368 -1.165 1.784", "H 1.247 -0.997 1.781", "H 2.920 -1.229 1.610", "H -2.602 1.917 0.119", "H -1.553 0.759 -0.345", "H 2.229 0.271 1.220", "H -2.725 0.385 0.771", "H -1.808 -0.962 1.605", "H -0.436 -2.483 1.333"], "saddle 5": ["O 1.843 1.733 0.037", "Si 0.775 1.456 -1.177", "O 1.471 0.949 -2.562", "O 0.011 2.876 -1.434", "O -0.280 0.323 -0.618", "Si -0.081 -1.538 -0.563", "F -1.696 -1.666 -1.017", "F 0.115 -3.217 -0.514", "F 0.404 -1.509 -2.199", "O 1.704 -1.258 -0.253", "N 2.091 -0.870 1.024", "O -2.438 1.172 0.057", "O -2.297 0.017 2.365", "O -0.440 -1.473 1.148", "H 2.571 2.359 -0.096", "H 1.344 -0.008 -2.724", "H -0.541 2.975 -2.224", "H -2.525 0.800 0.998", "H 2.297 0.149 1.014", "H 1.299 -1.053 1.676", "H -3.156 0.782 -0.470", "H -1.368 0.726 -0.319", "H 2.925 -1.399 1.313", "H -1.885 0.579 3.040", "H -1.560 -0.544 1.993", "H -0.584 -2.362 1.504"], "intermediate 4": ["O -2.659 0.264 1.766", "Si -1.782 0.859 0.519", "O -1.801 2.478 0.459", "O -2.390 0.186 -0.828", "O -0.180 0.425 0.722", "Si 1.464 1.364 -0.043", "F 2.836 2.045 -0.714", "F 0.542 1.576 -1.437", "F 2.211 0.949 1.393", "O 1.925 -0.296 -0.586", "N 1.458 -0.779 -1.804", "O -0.954 -2.106 -1.217", "O 0.812 2.832 0.585", "O 0.081 -2.132 1.356", "H -2.481 0.596 2.659", "H -0.870 2.845 0.492", "H -2.000 -0.687 -1.082", "H -0.695 -2.391 -0.313", "H 2.159 -1.429 -2.183", "H 1.310 -0.016 -2.482", "H -0.002 -0.519 1.008", "H -1.237 -2.904 -1.690", "H 1.090 3.015 1.494", "H 0.549 -1.296 -1.680", "H 0.990 -2.464 1.440", "H -0.375 -2.413 2.166"], "saddle 6": ["O -0.278 1.319 3.408", "Si -0.293 0.318 2.112", "O -1.848 -0.146 1.952", "O 0.747 -0.899 2.435", "O 0.105 1.047 0.692", "Si -1.247 1.242 -1.491", "F 0.113 2.118 -1.854", "F -1.876 2.571 -0.706", "F -2.021 1.418 -2.927", "O -0.220 -0.146 -1.865", "N -0.603 -1.449 -1.564", "O 2.601 0.522 -0.280", "O -2.345 0.205 -0.685", "O 1.569 -2.000 0.079", "H 0.573 1.524 3.823", "H -2.154 -0.114 1.013", "H 1.058 -1.433 1.663", "H 1.030 0.943 0.359", "H 0.135 -1.862 -0.940", "H -1.527 -1.440 -1.092", "H 3.373 0.794 0.241", "H 2.755 0.873 -1.172", "H -3.239 0.572 -0.611", "H -0.671 -1.997 -2.434", "H 2.114 -1.210 -0.152", "H 2.150 -2.771 -0.003"]}, "run_times": ["search by a learned potential (OrbMol-v2) plus a model of solvation (26 atoms): 681 s on 32 vCPUs (AMD EPYC).", "convergence of saddles, with the descents to their ends, by B3LYP-D4 in C-PCM water, in PySCF, 11 runs (26 atoms): 496 to 818 s each on 8 vCPUs (AMD EPYC).", "relaxation of the lowest candidates by B3LYP-D4 in C-PCM water, in PySCF, 7 runs (26 atoms): 56 to 680 s each on 8 vCPUs (AMD EPYC, Intel Xeon).", "vibrations by B3LYP-D4 in C-PCM water, in PySCF, 12 runs (26 atoms): 391 to 711 s each on 32 vCPUs (AMD EPYC, Intel Xeon).", "def2-TZVPD single points in PySCF, in four functionals in SMD water, and in ωB97M-V also in C-PCM and a vacuum, 16 runs (26 atoms): 524 to 847 s each on 8 vCPUs (AMD EPYC, Intel Xeon).", "search by a learned potential (OrbMol-v2) plus a model of solvation, 2 runs (12 to 14 atoms): 83 to 363 s each on 16 vCPUs (AMD EPYC, Intel Xeon).", "relaxation of the lowest candidates by B3LYP-D4 in C-PCM water, in PySCF, 5 runs (5 to 14 atoms): 22 to 435 s each on 4 vCPUs (AMD EPYC).", "vibrations by B3LYP-D4 in C-PCM water, in PySCF (12 atoms): 113 s on 16 vCPUs (AMD EPYC).", "vibrations by B3LYP-D4 in C-PCM water, in PySCF, 4 runs (5 to 14 atoms): 15 to 194 s each on 4 vCPUs (AMD EPYC, Intel Xeon).", "search by a learned potential (OrbMol-v2) plus a model of solvation, 3 runs (5 to 9 atoms): 72 to 208 s each on 4 vCPUs (AMD EPYC).", "ωB97M-V/def2-QZVPPD single point in SMD water, in PySCF, 12 runs (26 atoms): 246 to 509 s each on 16 vCPUs (AMD EPYC, Intel Xeon).", "def2-TZVPD single points in PySCF, in four functionals in SMD water, and in ωB97M-V also in C-PCM and a vacuum, 5 runs (5 to 14 atoms): 28 to 238 s each on 4 vCPUs (AMD EPYC, Intel Xeon).", "ωB97M-V/def2-QZVPPD single point in SMD water, in PySCF, 2 runs (12 to 14 atoms): 102 to 193 s each on 4 vCPUs (AMD EPYC, Intel Xeon)."]}